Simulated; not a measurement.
{"formula": "K3Mg(CO3)(PO4)", "space_group": "Pmmn", "property": "effective masses", "method": {"name": "r²SCAN without spin–orbit coupling or phonons, as the bare bands' conductivity masses, averaged over each edge's carriers at 300 K", "program": "The DFT code and BoltzTraP2 26.3.1", "known_error": "We have no test on bands as narrow as its holes', whose masses depend strongly on the functional, and whose real carriers often hop as small polarons, while in our tests the electrons' masses of 12 semiconductors were 8% off HSE06's."}, "notes": ["A carrier's mass is the harmonic mean over directions.", "The distance to the next band is the least at one k-point, among the states within 0.1 eV of the edge.", "Coordinates of k are in the reciprocal axes of the conventional cell.", "The remaining notes are on the crystal's structure and ground state.", "The gap in r²SCAN is typically 20 to 30% too narrow, by our tests."], "values": {"electron_mass_mₑ": 0.6, "electron_masses_by_direction_mₑ": {"along b": 0.5, "along a": 0.62, "along c": 0.72}, "electron_density_of_states_mass_mₑ": 0.6, "effective_density_of_conduction_states_at_300_K_per_cm3": 1.2e+19, "conduction_bottom_at": "Γ", "distance_to_the_next_conduction_band_eV": 0.91, "hole_mass_mₑ": 7.5, "hole_masses_by_direction_mₑ": {"along a": 4.8, "along c": 6.9, "along b": 21}, "hole_density_of_states_mass_mₑ": 9.7, "effective_density_of_valence_states_at_300_K_per_cm3": 7.6e+20, "valence_top_at": "near k = (0, 0.27, 0)", "distance_to_the_next_valence_band_eV": 0.0}, "structure": {"origin_choice": 2, "cell": {"a": 5.606, "b": 6.785, "c": 9.388}, "sites": [["K", "2a", 0.25, 0.25, 0.0696], ["K", "4e", 0.25, 0.5111, 0.7068], ["Mg", "2b", 0.25, 0.75, 0.35], ["C", "2b", 0.25, 0.75, 0.081], ["P", "2a", 0.25, 0.25, 0.421], ["O", "2b", 0.25, 0.75, 0.9448], ["O", "4e", 0.25, 0.0647, 0.3261], ["O", "4f", 0.0256, 0.25, 0.5161], ["O", "4f", 0.5529, 0.25, 0.8466]], "relaxed_in": "r²SCAN", "starting_structure": "a calculated one from the Alexandria database"}, "ground_state": {"method": "r²SCAN", "program": "dft", "energy_above_hull_meV_per_atom": 0, "magnetic_order": "none"}, "notes_on_the_results": {"notes": ["The valence band comes within 0.02 eV of its top at Γ too."]}, "run_times": {"this_property": ["r²SCAN single point with band energies, 5 runs (26 atoms, 36 k-points): from 7 s (bands at 39 k-points) to 23 s (bands at 320 k-points) on 16 vCPUs, summing to 71 s.", "r²SCAN single point with band energies (26 atoms, 36 k-points, bands at 1 k-point): 12 s on 4 vCPUs (Intel Xeon).", "BoltzTraP2, band interpolation and Boltzmann transport (26 atoms, 9 bands, 261 irreducible k-points): 4 s on 4 vCPUs (Intel Xeon).", "Together these used 20 vCPU-minutes."]}}